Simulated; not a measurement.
{"formula": "Zr2CoPdCu2In2", "space_group": "P-4m2", "property": "altermagnetism and spin splitting", "method": {"name": "r²SCAN", "program": "dft", "known_error": "Its classing of a given order agreed with a second analysis for all 137 antiferromagnets in our tests, so it is as sure as the calculated order and structure."}, "notes": ["In the calculated order, spins are opposed in half of the Co–Co pairs at 4.53 Å and in all at 6.41 Å. The real crystal's pattern can be another.", "The remaining notes are on the crystal's structure and ground state.", "r²SCAN puts the magnetic metals Cr, Fe and Co too low in energy beside many of their compounds, so one that has been made can seem unstable, most of all where that element is among its competing phases.", "r²SCAN can give a metal moments that are too large, or that the real one lacks, and can choose the wrong order."], "structure": {"cell": {"a": 4.533, "c": 6.467}, "sites": [["Zr", "2g", 0, 0.5, 0.2425], ["Co", "1a", 0, 0, 0], ["Pd", "1c", 0.5, 0.5, 0.5], ["Cu", "1b", 0.5, 0.5, 0], ["Cu", "1d", 0, 0, 0.5], ["In", "2g", 0, 0.5, 0.7559]], "relaxed_in": "r²SCAN", "starting_structure": "a calculated one from the Open Quantum Materials Database"}, "values": {"is_altermagnet": false, "largest_spin_moment_within_a_sphere_μB": 1.66}, "ground_state": {"method": "r²SCAN", "program": "dft", "energy_above_hull_meV_per_atom": 9, "magnetic_order": "antiferromagnetic"}, "notes_on_the_results": {"notes": ["It isn't an altermagnet, since a translation takes one spin's atoms to the other's, which makes the two spins' bands the same at every k-point. None of the orders that were searched is one."]}}